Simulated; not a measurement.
{"formula": "IrIn3", "space_group": "Pnma", "property": "lattice thermal conductivity", "of": {"temperature_K": 600}, "method": {"name": "the phonons' Boltzmann equation with three-phonon, four-phonon and isotope scattering but none by electrons, and wave-like tunnelling between branches, on forces from r²SCAN", "program": "The DFT code, phono3py 4.13 and FourPhonon 1.3, with our own scripts for the force constants", "known_error": "In our test on six metals, against the lattice's part in published calculations that have the electrons' scattering, three came within 15% and three were about 2 to 4 times too high, and four carbides and nitrides that we checked for their high values were 4 to 9 times too high."}, "notes": ["The conductivity is a mean over directions, for the perfect lattice as it is at 0 K, whether or not that survives to this temperature.", "The force constants were fitted to the forces in 86 randomly displaced supercells, without the long-range forces of Born charges, which need a gap.", "In r²SCAN the crystal has no gap, or one of under 0.1 eV. Heat that electrons carry, which is most of a good metal's, is left out, and so is their scattering of phonons. In our test, InAs, InSb and black phosphorus, whose calculated gaps are under 0.1 eV, came within 13% of their measured conductivities. Cu, TiC and θ-TaN came within 15% of the lattice's part in published calculations that have that scattering, but W was 4 times as high. Al was about 2 to 3.5 times as high as published even without it. TiN, HfN, TaC and NbC, which were checked for their high values, were 4 to 9 times as high as published lattice parts.", "The strongest bonds set the cubic forces' share, which says little of a loosely held atom.", "The carriers' medians are weighted by the heat that each mode carries, and that of the free path needn't be the product of the other two. These medians follow whichever modes still carry the heat, so more scattering can raise them.", "Branches are counted from the lowest at each wavevector.", "The phonons' mesh has 441 wavevectors, and a listed mode's share of the heat is that of all its equivalent wavevectors together. The modes nearest Γ also stand for the longer waves that the mesh misses, so their shares, and those of the lowest frequencies, depend on the mesh.", "Tunnelling between branches is in the conductivity, and is left out of the shares of the heat and of the medians.", "The grains' walls are taken to scatter every phonon. The values by axis within one grain have the bulk crystal's tunnelling.", "An element's sites are numbered in the order in which the structure lists them.", "The heat capacity and the diffusivity too are the vibrations' alone.", "The supercells' electrons are smeared by 0.2 eV, which weakens any anomaly that comes from the Fermi surface.", "Wavevectors q are in the reciprocal axes of the conventional cell.", "The values leave out spin–orbit coupling."], "caution": "Some of these results are doubtful; see the notes after them.", "structure": {"cell": {"a": 7.494, "b": 8.349, "c": 5.345}, "sites": [["Ir", "4c", 0.1281, 0.25, 0.0625], ["In", "4c", 0.4913, 0.25, 0.918], ["In", "8d", 0.1687, 0.5537, 0.8634]], "relaxed_in": "r²SCAN", "starting_structure": "a calculated one from the Materials Project"}, "values": {"conductivity_W_per_m_K": 1.1, "conductivity_by_axis_W_per_m_K": {"a": 1.1, "b": 1.3, "c": 0.97}, "isotopically_pure_conductivity_W_per_m_K": 1.1, "conductivity_in_100_nm_grains_W_per_m_K": 0.93, "conductivity_by_axis_within_one_100_nm_grain_W_per_m_K": {"a": 0.87, "b": 1.1, "c": 0.87}, "frequency_below_which_heat_is_carried_in_100_nm_grains_cm-1": {"50%": 42, "90%": 105}, "percent_of_heat_by_the_lowest_three_branches_in_100_nm_grains": 62, "lattice_thermal_diffusivity_mm2_per_s": 0.56, "isochoric_heat_capacity_MJ_per_m3_K": 1.97, "heat_carriers": {"median_free_path_nm": 12, "median_speed_km_per_s": 1.9, "median_lifetime_ps": 5.6, "percent_of_heat_capacity_that_carries_half_the_heat": 0.73}, "frequency_below_which_heat_is_carried_cm-1": {"50%": 36, "90%": 96}, "percent_of_heat_by_frequency_cm-1": {"0 to 20": 17, "20 to 40": 39, "40 to 60": 21, "60 to 80": 9, "80 to 100": 5, "100 to 120": 4, "over 120": 5}, "percent_of_heat_by_branch": {"1": 21, "2": 25, "3": 23, "4": 3, "5": 3, "6": 3, "7 to 48": 23}, "modes_that_carry_the_most_heat": [{"branch": 3, "at": "q = (0, 1/7, 0)", "equivalent_wavevectors": 2, "frequency_cm-1": 24, "speed_km_per_s": 4.1, "lifetime_ps": 28, "percent_of_heat": 4.9}, {"branch": 3, "at": "q = (1/7, 1/7, 0)", "equivalent_wavevectors": 4, "frequency_cm-1": 34, "speed_km_per_s": 3.8, "lifetime_ps": 13, "percent_of_heat": 3.8}, {"branch": 3, "at": "q = (1/7, 0, 0)", "equivalent_wavevectors": 2, "frequency_cm-1": 23, "speed_km_per_s": 3.6, "lifetime_ps": 24, "percent_of_heat": 3.7}, {"branch": 3, "at": "q = (1/7, 1/7, 1/9)", "equivalent_wavevectors": 8, "frequency_cm-1": 42, "speed_km_per_s": 3.5, "lifetime_ps": 5.6, "percent_of_heat": 2.6}, {"branch": 3, "at": "q = (0, 1/7, 1/9)", "equivalent_wavevectors": 4, "frequency_cm-1": 36, "speed_km_per_s": 3.9, "lifetime_ps": 8.0, "percent_of_heat": 2.5}, {"branch": 1, "at": "q = (0, 1/7, 0)", "equivalent_wavevectors": 2, "frequency_cm-1": 12, "speed_km_per_s": 2.0, "lifetime_ps": 47, "percent_of_heat": 2.0}, {"branch": 2, "at": "q = (1/7, 0, 0)", "equivalent_wavevectors": 2, "frequency_cm-1": 14, "speed_km_per_s": 2.1, "lifetime_ps": 36, "percent_of_heat": 1.9}, {"branch": 2, "at": "q = (0, 1/7, 0)", "equivalent_wavevectors": 2, "frequency_cm-1": 13, "speed_km_per_s": 2.2, "lifetime_ps": 39, "percent_of_heat": 1.9}], "heat_capacity_weighted_anharmonic_linewidth_percent_of_frequency": 5.1, "cubic_forces_at_classical_thermal_displacements_percent_of_harmonic": 28, "four_phonon_percent_of_heat_carrying_phonons_scattering": 13, "tunnelling_percent_of_conductivity": 22}, "ground_state": {"method": "r²SCAN", "program": "dft", "energy_above_hull_meV_per_atom": 0, "magnetic_order": "none"}, "notes_on_the_results": {"notes": ["The conductivity would be 13% higher without four-phonon scattering, and unchanged in the relaxation-time approximation.", "Our own correction for the longest sound waves, which phono3py's mesh samples poorly, gives 12% of the conductivity.", "Tunnelling isn't calculated again for the mean values without four-phonon scattering, with one isotope of each element and in grains, but is held at 0.24 W/(m K).", "By the fitted force constants, the lowest optical mode at Γ is 45 cm⁻¹, with 100% of its kinetic energy on In (89% on In2 and 11% on In1); and the lowest mode of the waves that double the cell, at q = (0, 1/2, 0), is 38 cm⁻¹, moving the atoms mostly along a, with 65% of its kinetic energy on In (38% on In2 and 27% on In1) and 35% on Ir. Under 40 cm⁻¹ the fit can be off by tens of cm⁻¹, and can hide a weak instability.", "At 600 K its phonons are strongly damped. Heat then also shifts their frequencies, which is left out, and can change the value by a third or more.", "A separate calculation of its harmonic spectrum, by frozen waves, found no imaginary mode at its own wavevectors."]}, "run_times": {"this_property": ["Drawing of randomly displaced supercells: 2 s on 4 vCPUs (AMD EPYC).", "r²SCAN single point, 90 runs: from 24 s (48 atoms, 18 k-points) to 1.9 min (80 atoms, 3×3×3 k-mesh) on 16 vCPUs, summing to 88 min.", "phono3py and FourPhonon, phonon Boltzmann transport with three-phonon scattering and randomly sampled four-phonon processes, after a fit of force constants to given forces (16 atoms, 441 three-phonon q-points): 2.8 min on 16 vCPUs (AMD EPYC).", "Together these used 24 vCPU-hours."]}}